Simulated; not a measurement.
{"formula": "Bi2TeSe2", "space_group": "R-3m", "property": "self-trapping of a carrier as a small polaron", "of": {"carrier": "electron"}, "method": {"name": "r²SCAN+rVV10 supercell at one k-point, searched from several distortions in PBEsol, with the carrier's self-interaction avoided by taking its energy from an orbital of the distorted, neutral cell and its forces from a run with a twentieth of it", "program": "VASP 6.6.1, with our DFT code for the permittivities", "known_error": "In 34 cases in oxides and halides, of which only three were free holes, it agreed with measurement on whether a carrier traps itself."}, "notes": ["A starting distortion around a single atom was calculated for Bi, and for no other element.", "The values leave out spin–orbit coupling.", "The remaining notes are on the crystal's structure and ground state.", "The ground state's two gaps alone don't show whether spin–orbit coupling has inverted the bands.", "Without spin–orbit coupling, the gap in r²SCAN+rVV10 of a compound of Pb, Bi or Po can be far wider than the real one, as it is in PbTe and Bi₂Te₃.", "With spin–orbit coupling a gap in r²SCAN+rVV10 is usually too narrow, unless the bands are inverted, so it needn't be nearer the real one than the gap without."], "caution": "The crystal's structure or ground state is in some doubt; see the notes after the results.", "values": {"trapping_energy_eV": 0.0}, "structure": {"cell": {"a": 4.236, "c": 29.873}, "sites": [["Bi", "6c", 0, 0, 0.4043], ["Te", "3a", 0, 0, 0], ["Se", "6c", 0, 0, 0.2122]], "relaxed_in": "r²SCAN+rVV10", "starting_structure": "a calculated one from the Materials Project"}, "ground_state": {"method": "r²SCAN+rVV10", "program": "our DFT code", "energy_above_hull_meV_per_atom": 41, "magnetic_order": "none"}, "notes_on_the_results": {"notes": ["The supercell has 50 atoms, and its images lie 11.2 Å apart. In that cell, at one mean-value k-point, away from Γ, VASP relaxed three starting distortions with PBEsol, in which none bound the electron, and then the likeliest of them with r²SCAN+rVV10. In r²SCAN+rVV10, at that k-point, the undistorted cell's lowest empty orbital is 70% on Bi, 20% on Se and 10% on Te, counting only what lies within spheres about the atoms, which would miss much of it if it is s-like.", "No self-trapped electron was found. From the likeliest starting structure it spread too far to count as localised in both functionals, even when the forces that it exerts on the atoms were artificially increased. So the trapping energy is given as 0. A large polaron, wider than the cell, isn't ruled out.", "The remaining notes are on the crystal's structure and ground state.", "Another structure of this formula, one from the Materials Project in space group R3m, lies 40 meV per atom below the crystal."]}, "run_times": {"this_property": ["Our DFT code, r²SCAN single point, 2 runs (5 atoms): 6 s (81 k-points) and 6 s (338 k-points) on 4 vCPUs (Intel Xeon).", "Our DFT code, r²SCAN single point with band energies, 3 runs (5 atoms, 81 k-points): from 6 s (bands at 22 k-points) to 8 s (bands at 59 k-points) on 4 vCPUs (Intel Xeon), summing to 21 s.", "Our DFT code, r²SCAN DFPT Γ-point phonons, permittivity and Born charges with their ground state (5 atoms, 200 k-points, 1,350-point k-mesh for the density and further k-points of its own for the field's response): 44 s on 16 vCPUs (AMD EPYC)."]}}